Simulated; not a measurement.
{"formula": "TiNi4Ge", "space_group": "C2/m", "property": "relaxed structure and formation energy", "method": {"name": "r²SCAN", "program": "dft", "known_error": "On alloys and other crystals with few anions or none in our tests, it missed measured formation enthalpies by 0.05 eV per atom and volumes by 1.5% on average. Its competing phases and elements may have used any of our builds. Put on one zero, their energies agreed within 0.13 meV per atom in nine of ten, but about one magnetic run in fifty ended in another state."}, "notes": ["A learned potential took the relaxation's first steps, and DFT finished it. No distortion of lower symmetry was looked for, except any that an order of spins or orbitals brings, so the crystal may be unstable against one.", "The hull is built from a list of measured and predicted phases of these elements, in the same method. Most of those were relaxed by a learned potential and then loosely by DFT, which in a few left the potential's cell as it was.", "In our tests the cohesive energies of 22 transition metals missed by 0.4 eV per atom on average, and a compound carries its elements' errors in proportion.", "The states at the Fermi level are averaged over about 0.1 eV.", "A label such as Ni1 counts that element's sites, in the structure's order.", "The formation energy is relative to ω-Ti (lower in r²SCAN than its usual form), ferromagnetic fcc Ni and diamond Ge.", "Our list of phases has no other structure of this formula, so none was compared."], "values": {"formation_energy_eV_per_atom": -0.339, "energy_above_hull_meV_per_atom": 95, "cohesive_energy_eV_per_atom": 4.87, "band_gap_eV": 0.0, "states_at_fermi_level_per_eV_per_atom": 0.56, "unenhanced_sommerfeld_coefficient_mJ_per_K2_per_mol_of_atoms": 1.32, "density_g_per_cm3": 8.44, "volume_Å3_per_atom": 11.64, "magnetic_order": "none", "dimensions_of_bonding": 3, "is_polar": false, "nearest_neighbours_Å": {"Ni–Ge": 2.5, "Ti–Ni": 2.5, "Ni–Ni": 2.51}, "neighbours": {"Ti": "10 Ni (4 at 2.50, 4 at 2.51 and 2 at 2.63 Å) and 2 Ge at 2.64 Å [cuboctahedron]", "Ni1": "2 Ge at 2.50 Å, 3 Ti (2 at 2.50 and 1 at 2.63 Å) and 7 Ni at 2.51 to 2.64 Å [cuboctahedron]", "Ni2": "7 Ni (4 at 2.51, 1 at 2.62 and 2 at 2.64 Å), 2 Ti at 2.51 Å and 3 Ge (2 at 2.51 and 1 at 2.62 Å) [cuboctahedron]", "Ge": "10 Ni (4 at 2.50, 4 at 2.51 and 2 at 2.62 Å) and 2 Ti at 2.64 Å [cuboctahedron]"}, "lowest_mixture_of_other_formulas": [{"formula": "Ni3Ge", "space_group": "Pm-3m", "share_of_atoms": 0.4, "formation_energy_eV_per_atom": -0.244, "structure_is_from": "the Materials Project"}, {"formula": "TiNi3", "space_group": "P6_3/mmc", "share_of_atoms": 0.4, "formation_energy_eV_per_atom": -0.465, "structure_is_from": "the Materials Project"}, {"formula": "TiNiGe", "space_group": "F-43m", "share_of_atoms": 0.2, "formation_energy_eV_per_atom": -0.749, "structure_is_by_analogy": true}], "energy_above_that_mixture_meV_per_atom": 95}, "structure": {"cell": {"a": 4.279, "b": 7.856, "c": 4.278, "beta": 103.67}, "sites": [["Ti", "2a", 0, 0, 0], ["Ni", "4g", 0, 0.3353, 0], ["Ni", "4h", 0, 0.1669, 0.5], ["Ge", "2d", 0, 0.5, 0.5]], "relaxed_in": "r²SCAN", "before_relaxation": {"source": "a calculated one from the Alexandria database", "space_group": "C2/m", "cell": {"a": 4.345, "b": 7.908, "c": 4.341, "beta": 104.41}, "sites": [["Ti", "2a", 0, 0, 0], ["Ni", "4g", 0, 0.3349, 0], ["Ni", "4h", 0, 0.1667, 0.5], ["Ge", "2d", 0, 0.5, 0.5]]}}, "notes_on_the_results": {"notes": ["No lower state came from starting with parallel or opposed spins."]}, "run_times": {"relaxation_and_ground_state": ["The learned potential PET-OMat, first guess at the structure, which DFT may not use (6 atoms): 10 s on 4 vCPUs (AMD EPYC).", "r²SCAN single point, 9 runs (6 atoms): from 9 s (135 k-points, spin-polarised) to 37 s (8×8×8 k-mesh, spin-polarised, light settings) on 4 vCPUs (AMD EPYC), summing to 2.6 min.", "r²SCAN single point, 2 runs (12 atoms, 256 k-points, spin-polarised, light settings): 9 to 12 s each on 16 vCPUs (AMD EPYC).", "r²SCAN relaxation (6 atoms, 525 k-points, 6 steps): 12 s on 16 vCPUs (AMD EPYC).", "r²SCAN single point with band energies (6 atoms, 648 k-points, bands at 847 k-points): 9 s on 16 vCPUs (AMD EPYC).", "Together these used 22 vCPU-minutes."]}}